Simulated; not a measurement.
{"formula": "Li3Zn2SbO6", "space_group": "C2/m", "property": "point defect", "of": {"defect": "Co on Zn's site"}, "method": {"name": "r²SCAN supercell at one k-point, searched from several starting structures in PBEsol, corrected for its size, and set against HSE06's band edges", "program": "VASP 6.6.1, with our DFT code for the band edges and the permittivity, and pydefect 0.10.1 for the correction", "known_error": "Twenty-nine levels of Ti to Cu, nearly all in tetrahedral semiconductors, were 0.2 eV from measured ones on average, but both in gaps of over 3.5 eV were 0.8 too high; formation energies were 0.5 eV off for Schottky and Frenkel pairs, nearly all in halides, and a like calculation of neutral oxygen vacancies was 0.8 eV off."}, "notes": ["Charges from +3 to −1 were calculated, in a supercell of 96 atoms whose images lie 10.4 Å apart. There, at one mean-value k-point, away from Γ, VASP relaxed 25 defect structures with PBEsol, and then, with r²SCAN, the best at each charge that the defect held. A relaxation stops, often at its first step in the second functional, once it is predicted to gain under 4 meV more in the first or 8 meV in the second, and that gain is counted. One that runs out of steps may have up to 50 meV left. The size correction (after Kumagai and Oba) uses a static permittivity of 14 to 25 by axis.", "The remaining notes are on the crystal's structure and ground state.", "The gap in r²SCAN is typically 20 to 30% too narrow, by our tests."], "caution": "Some of these results are doubtful; see the notes after them.", "values": {"host_band_gap_eV": 4.55, "stable_charges": [2, 1, 0, -1], "transition_levels": [{"charges": "+2/+1", "above_valence_band_eV": 0.84, "below_conduction_band_eV": 3.71}, {"charges": "+1/0", "above_valence_band_eV": 2.44, "below_conduction_band_eV": 2.11}, {"charges": "0/-1", "above_valence_band_eV": 4.47, "below_conduction_band_eV": 0.07}], "formation_energy_with_fermi_level_at_valence_band_top_eV": {"+2": -3.18, "+1": -2.34, "0": 0.1, "-1": 4.57}, "formation_energy_with_fermi_level_in_mid_gap_eV": -0.06, "growth_for_these_energies": {"favours_the_defect": "most", "chemical_potentials_from_elements_at_0_K_eV": {"Co": -0.21, "Zn": -0.98}, "in_equilibrium_with": ["the phases into which the crystal would decompose, in its place", "solid ZnO from the Materials Project", "solid Li₃SbO₄ from the Materials Project", "solid CoSb₃ from the Materials Project", "solid Li₄CoSbO₆ from OQMD", "solid LiZnSbO₄ (structure by analogy)"]}, "unpaired_electrons": {"+2": 1, "+1": 0, "0": 3, "-1": 2}, "capture_of_a_carrier": {"charge_before": 2, "captures": "electron", "zero_phonon_line_eV": 3.71, "relaxation_energy_eV": 0.83, "mean_phonon_energy_meV": 70, "huang_rhys_factor": 11.9, "classical_barrier_to_nonradiative_capture_eV": 2.47, "emission_peak_if_radiative_eV": 2.87, "emission_width_at_300_K_eV": 0.61}}, "structure": {"cell": {"a": 5.246, "b": 9.035, "c": 5.181, "beta": 110.21}, "sites": [["Li", "2a", 0, 0, 0], ["Li", "4g", 0, 0.329, 0], ["Zn", "4h", 0, 0.1664, 0.5], ["Sb", "2d", 0, 0.5, 0.5], ["O", "4i", 0.263, 0, 0.7284], ["O", "8j", 0.235, 0.3425, 0.7356]], "relaxed_in": "r²SCAN", "starting_structure": "a calculated one from the Materials Project"}, "ground_state": {"method": "r²SCAN", "program": "our DFT code", "energy_above_hull_meV_per_atom": 13, "magnetic_order": "none"}, "notes_on_the_results": {"notes": ["Aligned by the mean electrostatic potential, HSE06's valence-band top lies 0.94 eV below r²SCAN's, and its conduction-band bottom 0.28 eV above r²SCAN's, whose gap is 3.33 eV with the supercell's settings. These values leave out spin–orbit coupling, which hardly changes the ground state's gap. Unless it is said below, a deep level stays put while those edges move, so its depth changes by that edge's shift.", "At a charge of +1, it has 6 O at 1.96 Å, where Zn had 6 O at 2.11 to 2.14 Å. At a charge of 0, with three unpaired electrons and 90% of the atoms' spin on one Co, it has 6 O at 2.10 to 2.14 Å, where Zn had 6 O at 2.11 to 2.14 Å. At a charge of +2, with one unpaired electron and 76% of the atoms' spin on one Co, it has 6 O at 1.87 to 1.94 Å, where Zn had 6 O at 2.11 to 2.14 Å. At a charge of −1, with two unpaired electrons and 87% of the atoms' spin on one Co, it has 6 O at 2.17 to 2.21 Å, where Zn had 6 O at 2.11 to 2.14 Å.", "These energies put the crystal 13 meV per atom above its competing phases of other formulas, which is within the functional's error, so it is taken as level with them, which narrows the chemical potentials' range or fixes them.", "At a charge of +2 the defect can capture an electron from the conduction-band bottom, which frees 3.71 eV. The atoms then move, by 0.9 amu^½ Å in mass-weighted distance, and give 0.83 eV to phonons, so the emission peaks at 2.87 eV. Of that relaxation, 0.47 eV is the correction for the cell's size, mostly for the ions' polarisation beyond it. The motion and its forces are only those within the cell. By the forces that set off that motion, the phonons' mean energy is 70 meV, and so the Huang–Rhys factor is 12. That makes the band 0.57 eV wide at half its height in the cold, and 0.61 eV at 300 K. The two states' parabolas cross 2.5 eV up, which is the classical barrier to capture without light. Any error in HSE06's gap passes into these energies. Stiff modes rule the phonons' mean energy, so the Huang–Rhys factor is a lower bound. This isn't the light of a transition within Co's own d or f shells, which wasn't calculated. The electron is taken from its band's edge, though by this method it first traps itself in this crystal, by perhaps 0.17 eV, which would lower the zero-phonon line by as much. In our tests in GaN, this method's emission peaks were 0.15 to 0.9 eV too low.", "At a charge of −1 at least one starting structure didn't settle, or rearranged the whole cell, and is left out. Where Co has a partly filled d or f shell, its levels are less sure, since r²SCAN misplaces such a shell.", "O₂ is taken as no richer than at 1000 K and 1 bar, and all else is at 0 K. With the Fermi level less than 2.34 eV above the valence-band top its energy is below zero, so it would form until it had pushed the Fermi level back.", "The level (+2/+1) lies inside r²SCAN's own valence band, and would leave the gap if it moved with that edge to HSE06's. The level (0/−1) lies inside r²SCAN's own conduction band, and would leave the gap if it moved with that edge to HSE06's. The level (0/−1) lies so near the conduction-band bottom that the charge −1 may not be stable. By this method, the last electron at a charge of −1 is bound hardly more deeply, if at all, than one that traps itself in the perfect crystal, which gains perhaps 0.17 eV with its self-interaction avoided. So it may belong or pass to the host, and that charge may not be stable. Only the nearest neighbours are listed, so longer bonds may be left out. HSE06 often makes so wide a gap too narrow, by a few tenths of an eV or, in the widest, by over 2 eV, so levels may lie further from one edge or both than is given, and one just inside the true gap may be missed. The edges' error also passes into the formation energies of charged states, and of those with a shallow or localised carrier."]}, "run_times": {"this_property": ["Our DFT code, r²SCAN single point (12 atoms, 100 k-points): 9 s on 4 vCPUs (AMD EPYC).", "Our DFT code, HSE06 single point with band energies (12 atoms, 40 k-points, bands at 2 k-points): 23 s on 16 vCPUs (AMD EPYC).", "Our DFT code, r²SCAN single point with band energies (12 atoms, 180 k-points, bands at 4 k-points): 12 s on 4 vCPUs (AMD EPYC).", "Our DFT code, r²SCAN DFPT Γ-point phonons, permittivity and Born charges with their ground state (12 atoms, 100 k-points, further k-points of its own for the field's response): 21 s on 16 vCPUs (AMD EPYC).", "pydefect, finite-size charge corrections, 28 runs: 2 to 4 s each on 4 vCPUs (AMD EPYC), summing to 75 s.", "Its runs, timed or not, include those on the perfect crystal, and any on an element, but not those behind its hull of competing phases."]}}